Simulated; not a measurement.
{"material": "amorphous Ge₃₉Se₃₀.₅Te₃₀.₅", "family": "chalcogenide glasses", "design": {"Ge": 39, "As": 0, "Sb": 0, "Si": 0, "Ga": 0, "chalcogens": {"Te": 50, "Se": 50}}, "nominal_atomic_percent": {"Ge": 39, "Se": 30.5, "Te": 30.5}, "method": "A learned potential (a NEP fitted to r²SCAN-D3) cooled 16 melts of about 400 atoms from 1400 K at 0.5 K/ps in LAMMPS. The melts were cooled under 0.1 GPa, which was then released. The densities and neighbours are the potential's, at 300 K, over the 16 that stayed amorphous. The mean coordination counts an atom's neighbours, which lie within 1.18 times the sum of the covalent radii. The neighbours are counted in the same way. The rest are means over small cells, which the potential quenched faster. r²SCAN-D3 in the DFT code relaxed the atoms without spin, in a cell whose volume the potential had set, and HSE06 was run on the result. A gap lies between a cell's highest filled and lowest empty levels at Γ. The gap without tail states leaves about four orbitals per hundred atoms out of each band. The formation energy is from the elements' crystals, with no correction. The quench is many orders of magnitude faster than any real melt's, and the glass has no hydrogen or pores, so a deposited film may be denser or lighter. This composition may crystallise or unmix when it is really melted. In tests r²SCAN-D3 lowered the potential's resting cells by 20 to 75 meV/atom, so the potential's structures are approximate.", "check_against_measurements": {"summary": "This method's density was compared with 44 bulk chalcogenide glasses. It was 5% low on average and 12% low at worst, and a change between any two was off by 4.4% (root mean square). Between like glasses of one series it did no better than keeping the volume of an atom constant. The error follows the composition, for a reason that is unchecked. Ge–As–Se glasses with at most 25% Ge and at least 60% Se were 6 to 10% too light and GeS₂ 12%, while selenides with 33 to 40% Ge were within 2%, glasses with Ga within about 3%, and tellurides 0 to 5% too light. The number density is the same quantity over the known mean mass, so it has the same errors. No deposited film was compared, and nor was any gap, formation energy or coordination number.", "properties": {"density": {"bar": "met", "least_change_taken_as_resolved": "13%"}, "number density": {"bar": "met", "least_change_taken_as_resolved": "13%"}}}, "density_g_per_cm3": {"mean": 4.826, "standard_error": 0.009}, "atoms_per_nm3": {"mean": 31.822, "standard_error": 0.063}, "mean_coordination": {"mean": 2.824, "standard_error": 0.005}, "formation_energy_ev_per_atom": {"mean": -0.061, "standard_error": 0.004}, "r2scan_gap_ev": {"mean": 0.414, "standard_error": 0.078}, "r2scan_gap_without_tail_states_ev": {"mean": 1.141, "standard_error": 0.055}, "hse06_gap_ev": {"mean": 0.664, "standard_error": 0.115}, "hse06_gap_without_tail_states_ev": {"mean": 1.513, "standard_error": 0.068}, "each_glass_density_g_per_cm3": [4.797, 4.844, 4.823, 4.867, 4.806, 4.888, 4.824, 4.77, 4.85, 4.785, 4.762, 4.881, 4.822, 4.852, 4.846, 4.798], "neighbours": {"Ge": {"Ge": {"number": 0.397, "distance_angstrom": 2.562}, "Se": {"number": 1.671, "distance_angstrom": 2.448}, "Te": {"number": 1.662, "distance_angstrom": 2.701}}, "Se": {"Ge": {"number": 2.137, "distance_angstrom": 2.448}, "Te": {"number": 0.017, "distance_angstrom": 2.676}}, "Te": {"Ge": {"number": 2.125, "distance_angstrom": 2.701}, "Se": {"number": 0.017, "distance_angstrom": 2.676}, "Te": {"number": 0.192, "distance_angstrom": 2.844}}}, "small_cells": {"asked": 6, "relaxed": 6, "with_hse06": 6, "whose_relaxation_ended_early": 0, "with_crystalline_order": 0}, "run_times": ["a learned potential's quench at 0.5 K/ps in LAMMPS, 4 melts to a run, 4 runs (400 atoms): 5,595 to 7,848 s each on 4 vCPUs (AMD EPYC).", "a learned potential's quench of 6 small cells in LAMMPS (79 atoms): 250 s on 4 vCPUs (AMD EPYC).", "r²SCAN-D3 relaxation, 6 runs (78 to 82 atoms): 123 to 411 s each on 16 vCPUs (AMD EPYC, Intel Xeon).", "r²SCAN-D3 single point, 6 runs (78 to 82 atoms): 11 to 21 s each on 16 vCPUs (AMD EPYC).", "HSE06 single point, 6 runs (78 to 82 atoms): 40 to 85 s each on 16 vCPUs (AMD EPYC, Intel Xeon)."]}